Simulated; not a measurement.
{"formula": "Na3Mg2RuO6", "space_group": "C2/m", "property": "Bader charges", "method": {"name": "r²SCAN, with Bader's analysis of the density", "program": "our DFT code", "known_error": "In our tests on over 100 crystals, our DFT code's and VASP's mean charges of an element differed by 0.01 e in the median, and by about 0.3 e at most, in perchlorates, where our DFT code's match a calculation with all the electrons."}, "notes": ["A Bader charge is not an oxidation state: in a salt it's usually smaller, and in an alloy it also counts how the atoms share the space.", "Our own script averages the atoms' charges, and gives any maximum of the density on a bond between two like atoms of a non-metal or metalloid to those atoms.", "The remaining notes are on the crystal's structure and ground state.", "A non-collinear magnetic order, of which none was calculated, may be lower.", "r²SCAN can choose the wrong magnetic order, or give one to a crystal that really has none."], "caution": "The crystal's structure or ground state is in some doubt; see the notes after the results.", "values": {"mean_charges_e": {"Na": 0.86, "Mg": 1.75, "Ru": 2.07, "O": -1.36}, "mean_basin_volumes_Å3": {"Na": 7.6, "Mg": 4.6, "Ru": 10.0, "O": 14.3}}, "structure": {"cell": {"a": 5.264, "b": 9.114, "c": 5.605, "beta": 108.34}, "sites": [["Na", "2a", 0, 0, 0], ["Na", "4g", 0, 0.3305, 0], ["Mg", "4h", 0, 0.1665, 0.5], ["Ru", "2d", 0, 0.5, 0.5], ["O", "4i", 0.2524, 0, 0.702], ["O", "8j", 0.2256, 0.342, 0.7032]], "relaxed_in": "r²SCAN", "starting_structure": "a calculated one, made by putting other elements into a structure from the Materials Project or the Crystallography Open Database and relaxing it with the learned potential PET-OMat"}, "ground_state": {"method": "r²SCAN", "program": "our DFT code", "energy_above_hull_meV_per_atom": 0, "magnetic_order": "antiferromagnetic"}, "notes_on_the_results": {"notes": ["The remaining notes are on the crystal's structure and ground state.", "Without a U, the gap in r²SCAN of a compound with moments on an open d shell can be several times too narrow.", "The ground state leaves out spin–orbit coupling, which is strong on Ru, and can change or remove the moments, and with them the order and any gap."]}, "run_times": {"this_property": ["Our DFT code, r²SCAN single point with Bader charges (24 atoms, 144 k-points, spin-polarised): 21 s on 16 vCPUs (Intel Xeon)."]}}